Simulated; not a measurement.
{"formula": "AgBi(SeO4)2", "space_group": "I-4", "property": "piezoelectric response", "method": {"name": "r²SCAN, from the Berry phases and stresses of strained cells, the Born charges and the vibrations at Γ, at 0 K", "program": "dft", "known_error": "In our tests of r²SCAN on three crystals like wurtzite, d₃₃ was 2 to 20% from the measured one, and a soft crystal's coefficients, or those whose electrons' and atoms' parts largely cancel, can be much further off."}, "notes": ["The coefficients are the independent ones of one domain, in Voigt's notation, with x along a and y in the plane of a and b. e is for a held strain, and d for a free crystal. Both change sign in the inverted crystal.", "The values leave out spin–orbit coupling.", "The remaining notes are on the crystal's structure and ground state.", "r²SCAN puts Cu's and Ag's filled d levels too high, so such a compound's gap is typically 0.8 to 1.5 eV too narrow, and can close.", "With spin–orbit coupling a gap in r²SCAN is usually too narrow, so it needn't be nearer the real one than the gap without."], "structure": {"cell": {"a": 5.12, "c": 11.748}, "sites": [["Ag", "2a", 0, 0, 0], ["Bi", "2c", 0, 0.5, 0.25], ["Se", "2b", 0, 0, 0.5], ["Se", "2d", 0, 0.5, 0.75], ["O", "8g", 0.1276, 0.2372, 0.4216], ["O", "8g", 0.1349, 0.7391, 0.8247]], "relaxed_in": "r²SCAN", "starting_structure": "a calculated one, made by putting other elements into a structure from the Materials Project or the Crystallography Open Database and relaxing it with the learned potential PET-OMat"}, "values": {"largest_longitudinal_e_C_per_m2": null, "largest_longitudinal_d_pC_per_N": null, "largest_shear_d_pC_per_N": null, "size_of_hydrostatic_d_pC_per_N": null, "largest_longitudinal_g_mV_m_per_N": null, "largest_thickness_coupling_k2_percent": null, "largest_shear_thickness_coupling_k2_percent": null, "largest_clamped_film_e31f_C_per_m2": null, "largest_harvesting_figure_GPa": null, "e_C_per_m2": null, "d_pC_per_N": null}, "ground_state": {"method": "r²SCAN", "program": "dft", "energy_above_hull_meV_per_atom": 0, "magnetic_order": "none"}, "notes_on_the_results": {"notes": ["No reliable coefficients were found. With the atoms free, the lowest eigenvalue of the elastic constants, which counts a shear's constant twice, is −5.3 GPa. That rests on the vibration at 62 cm⁻¹, a small error in which would change it greatly, so the calculation can't tell whether the crystal is mechanically stable. The lowest eigenvalue belongs to a strain in the proportions ε₁ = 1, ε₂ = −1, ε₆ = −1.2, with x along a and y in the plane of a and b. What the strained cells gave in r²SCAN follows. Those numbers are for a cell that is held in this shape, and don't count as results. Elastic constants, with the atoms free and no field: C₁₁ = 133, C₁₂ = 108, C₁₃ = 71.8, C₃₃ = 130, C₄₄ = 26.2, C₆₆ = 38.4 and C₁₆ = 25.1 GPa. Piezoelectric stress coefficients, with x along a and y in the plane of a and b: e₁₄ = 0.20, e₁₅ = 0.96, e₃₁ = 2.39 and e₃₆ = −0.77 C/m²."]}, "run_times": {"this_property": ["r²SCAN DFPT Γ-point phonons, permittivity and Born charges with their ground state (12 atoms, 128 k-points, further k-points of its own for the field's response): 29 s on 16 vCPUs (AMD EPYC).", "r²SCAN single point with Berry-phase polarisation, 5 runs (12 atoms, 5×5×5 k-mesh): 14 to 30 s each on 4 vCPUs (Intel Xeon), summing to 2.0 min.", "Together these used 16 vCPU-minutes."]}}